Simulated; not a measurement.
{"material": "MgAg on diamond(111)", "family": "contacts to diamond", "design": {"semiconductor": "diamond", "face": "(111)", "contact": "MgAg", "termination": null}, "name": "MgAg on diamond(111)", "semiconductor": "diamond", "semiconductor_face": "(111)", "contact": "MgAg", "contact_structure": "relaxed from COD 1509456", "contact_space_group": "Pm-3m", "spin": "none, so any magnetic order is left out", "terminating_element": null, "segregated_element": null, "method": "Periodic cells of alternating semiconductor and contact, each with two interfaces and its own orientation of the contact, which takes the strain. The learned potential PET-MAD chose each cell's endings and arrangement. Our DFT code then relaxed all but the semiconductor's middle in r²SCAN (PAW, 480 eV). A barrier joins r²SCAN's Fermi level to the bulk's HSE06 band edges through the electrostatic potential in that middle, with spin–orbit coupling in the valence edge. It and the interface energy are means of the cell's two interfaces. The interface energy is against the bulk semiconductor and the strained contact, whose strain energy is the learned potential's, at the chemical potentials given, which are in the middle of any range that is left free, and against the pure element for any added atoms. That with no reservoir has each cell at the potentials that favour it least, of those that the two crystals allow. A relaxation has settled once its forces are under 0.12 eV/Å and the next step promises under 0.03 eV, or once they are under 0.35 eV/Å and two steps have gained under 0.03 eV.", "check_against_measurements": {"summary": "This method failed its comparison with measurements on such contacts. Against published hole barriers of 38 contacts on bare or terminated diamond, it was 0.62 eV off (root mean square), and 0.31 eV too high on average. The difference between two contacts or terminations was 0.66 eV off, which ties with the 0.67 eV of predicting none. Compounds and interface energies are unchecked. That comparison came before terminated faces were made to keep their order, and a rerun of most of those cases was no better. The calculated gap is 5.30 eV, against a measured 5.47 (as quoted by Baumann and Nemanich, Journal of Applied Physics 83, 2072, 1998). So these values are this method's, and aren't known to be a real contact's.", "properties": {}}, "notes": ["every interface is clean and at 0 K; the search lets the outer 3 to 4 Å of each crystal mix, which for a reactive metal can take up most or all of the contact, as that may be only 11 Å thick", "the search is short and can miss the lowest arrangement, and the barriers have no image lowering or band bending", "the k-mesh is shifted to leave out the zone's centre, so states at a band's very edge aren't sampled; a negative barrier means that the Fermi level lies in the band, and its size is rough", "VASP supplied the band edges' small steps from the k-mesh to the true extrema, and the spin–orbit shift"], "electron_barrier_eV": 4.3, "hole_barrier_eV": 1.0, "hse06_band_gap_eV": 5.3, "interface_energy_J_per_m2": 3.22, "interface_energy_with_no_reservoir_J_per_m2": 3.38, "values_are": "means over the cells", "cells_without_a_result": 0, "barrier_standard_error_eV": 0.1, "barrier_standard_error_is": "from the 0.14 eV by which such a contact's cells usually scatter", "chemical_potentials_against_the_elements_eV": {"C": 0.0, "Mg": -0.21, "Ag": -0.21}, "cells": [{"contact_face": "(100)", "contact_strains_percent": [-3.0, -6.6], "area_angstrom2": 49.4, "formula": "C180Ag20Mg25", "electron_barrier_eV": 4.26, "hole_barrier_eV": 1.04, "interface_energy_J_per_m2": 3.06, "k_mesh": [6, 2, 1], "largest_force_eV_per_angstrom": 0.28, "relaxation_settled": true, "thickest_mixed_layer_angstrom": 0.0, "contact_atoms": 45, "contact_atoms_over_3.6_angstrom_from_the_semiconductors": 35, "structure_from_the_learned_potential": {"lattice_angstrom": [[0.0, 4.361, 0.0], [-11.33, -2.18, 0.0], [-5.302, -1.401, 37.257]], "species": ["Ag", "Ag", "Ag", "Ag", "Ag", "Mg", "Mg", "Mg", "Mg", "Mg", "C", "C", "C", "C", "C", "C", "C", "C", "C", "C", "C", "C", "C", "C", "C", "C", "C", "C", "C", "C", "C", "C", "C", "C", "C", "C", "C", "C", "C", "C", "C", "C", "C", "C", "C", "C", "C", "C", "C", "C", "C", "C", "C", "C", "C", "C", "C", "C", "C", "C", "C", "C", "C", "C", "C", "C", "C", "C", "C", "C", "C", "C", "C", "C", "C", "C", "C", "C", "C", "C", "C", "C", "C", "C", "C", "C", "C", "C", "C", "C", "C", "C", "C", "C", "C", "C", "C", "C", "C", "C", "C", "C", "C", "C", "C", "C", "C", "C", "C", "C", "C", "C", "C", "C", "C", "C", "C", "C", "C", "C", "C", "C", "C", "C", "C", "C", "C", "C", "C", "C", "C", "C", "C", "C", "C", "C", "C", "C", "C", "C", "C", "C", "C", "C", "C", "C", "C", "C", "C", "C", "C", "C", "C", "C", "C", "C", "C", "C", "C", "C", "C", "C", "C", "C", "C", "C", "C", "C", "C", "C", "C", "C", "C", "C", "C", "C", "C", "C", "C", "C", "C", "C", "C", "C", "C", "C", "C", "C", "C", "C", "Mg", "Mg", "Mg", "Mg", "Mg", "Ag", "Ag", "Ag", "Ag", "Ag", "Mg", "Mg", "Mg", "Mg", "Mg", "Ag", "Ag", "Ag", "Ag", "Ag", "Mg", "Mg", "Mg", "Mg", "Mg", "Ag", "Ag", "Ag", "Ag", "Ag", "Mg", "Mg", "Mg", "Mg", "Mg"], "cartesian_positions_angstrom": [[-4.506, 1.049, -14.336], [-6.784, -1.134, -14.33], [-2.251, 3.274, -14.295], [-9.039, 1.095, -14.289], [-11.31, -1.135, -14.282], [-4.593, 3.176, -12.373], [-6.678, 0.978, -12.365], [-2.323, 1.193, -12.336], [-11.319, 0.938, -12.328], [-8.974, -0.981, -12.33], [-10.079, -0.004, -10.538], [-3.766, 2.172, -10.546], [-6.292, 2.191, -10.535], [-5.045, 0.005, -10.535], [-7.563, -0.003, -10.544], [-1.251, 2.179, -10.534], [-2.522, -0.014, -10.519], [-8.813, 2.167, -10.513], [-11.333, -2.176, -10.504], [-3.78, 0.723, -10.085], [-2.513, 2.902, -10.084], [-7.555, -1.453, -10.082], [-8.818, 0.722, -10.083], [-1.261, 0.722, -10.075], [-10.074, -1.46, -10.075], [-5.034, 2.905, -10.067], [-6.297, 0.728, -10.065], [0.0, 2.9, -10.05], [-2.513, 2.908, -8.473], [-5.026, 2.907, -8.472], [-3.779, 0.73, -8.474], [-8.817, 0.73, -8.472], [-1.258, 0.735, -8.465], [-7.548, 2.909, -8.471], [-6.295, 0.728, -8.472], [-10.062, -1.45, -8.466], [-0.001, 2.911, -8.462], [-2.52, 1.454, -7.97], [-8.806, -0.723, -7.969], [-3.772, 3.639, -7.975], [-10.071, 1.458, -7.966], [-5.036, 1.454, -7.972], [-7.556, 1.454, -7.976], [-6.288, -0.727, -7.977], [-1.26, 3.642, -7.969], [0.006, 1.454, -7.973], [-8.808, -0.722, -6.418], [-2.516, 1.452, -6.417], [-5.034, 1.456, -6.422], [-3.777, -0.722, -6.424], [-10.07, 1.46, -6.415], [-7.551, 1.459, -6.425], [-1.257, 3.639, -6.42], [-6.294, -0.722, -6.426], [0.002, 1.456, -6.422], [-5.035, 0.004, -5.91], [-8.808, 2.186, -5.909], [-7.55, 0.007, -5.908], [-10.07, 0.003, -5.907], [0.001, 4.366, -5.905], [-6.292, 2.186, -5.913], [-1.256, 2.185, -5.91], [-2.518, -0.001, -5.906], [-3.774, 2.185, -5.911], [-8.813, 2.18, -4.367], [-6.294, 2.18, -4.372], [-5.035, -0.002, -4.368], [0.002, 0.001, -4.365], [-10.067, 0.003, -4.366], [-2.518, 0.001, -4.364], [-7.548, -0.002, -4.365], [-1.256, 2.184, -4.366], [-3.776, 2.183, -4.368], [-5.037, 2.908, -3.853], [-2.517, 2.908, -3.853], [-3.779, 0.728, -3.855], [0.004, 2.911, -3.851], [-1.257, 0.727, -3.856], [-8.806, 0.728, -3.853], [-10.069, -1.453, -3.854], [-6.29, 0.728, -3.854], [-7.554, -1.457, -3.855], [-5.036, 2.907, -2.313], [-2.518, 2.907, -2.313], [-3.777, 0.727, -2.313], [0.0, 2.907, -2.313], [-1.259, 0.727, -2.313], [-8.812, 0.727, -2.313], [-10.071, -1.454, -2.313], [-6.294, 0.727, -2.313], [-7.553, -1.454, -2.313], [-3.777, -0.727, -1.799], [-1.259, 3.634, -1.799], [-2.518, 1.454, -1.799], [-10.071, 1.454, -1.799], [0.0, 1.454, -1.799], [-7.553, 1.454, -1.799], [-8.812, -0.727, -1.799], [-5.036, 1.454, -1.799], [-6.294, -0.727, -1.799], [-3.777, -0.727, -0.257], [-1.259, 3.634, -0.257], [-2.518, 1.454, -0.257], [-10.071, 1.454, -0.257], [0.0, 1.454, -0.257], [-7.553, 1.454, -0.257], [-8.812, -0.727, -0.257], [-5.036, 1.454, -0.257], [-6.294, -0.727, -0.257], [-2.518, 0.0, 0.257], [0.0, 4.361, 0.257], [-1.259, 2.18, 0.257], [-8.812, 2.18, 0.257], [-10.071, 0.0, 0.257], [-6.294, 2.18, 0.257], [-7.553, 0.0, 0.257], [-3.777, 2.18, 0.257], [-5.036, 0.0, 0.257], [-2.518, 0.0, 1.799], [0.0, 4.361, 1.799], [-1.259, 2.18, 1.799], [-8.812, 2.18, 1.799], [-10.071, 0.0, 1.799], [-6.294, 2.18, 1.799], [-7.553, 0.0, 1.799], [-3.777, 2.18, 1.799], [-5.036, 0.0, 1.799], [-1.259, 0.727, 2.313], [-10.071, -1.454, 2.313], [0.0, 2.907, 2.313], [-7.553, -1.454, 2.313], [-8.812, 0.727, 2.313], [-5.036, 2.907, 2.313], [-6.294, 0.727, 2.313], [-2.518, 2.907, 2.313], [-3.777, 0.727, 2.313], [-1.261, 0.721, 3.856], [-10.072, -1.458, 3.855], [-0.004, 2.9, 3.857], [-7.547, -1.458, 3.853], [-8.814, 0.724, 3.855], [-5.026, 2.906, 3.852], [-6.289, 0.723, 3.853], [-2.519, 2.902, 3.856], [-3.774, 0.726, 3.853], [-6.287, -0.73, 4.364], [-2.518, 1.451, 4.374], [-10.075, 1.448, 4.368], [-0.002, 1.447, 4.373], [-5.032, 1.453, 4.365], [-1.263, 3.629, 4.374], [-8.809, -0.732, 4.363], [-3.772, 3.636, 4.374], [-7.551, 1.448, 4.361], [-6.296, -0.73, 5.91], [-2.518, 1.453, 5.922], [-11.32, -0.73, 5.921], [-10.069, 1.46, 5.916], [-5.04, 1.453, 5.912], [-1.263, 3.626, 5.923], [-8.817, -0.727, 5.908], [-7.554, 1.452, 5.907], [-3.784, -0.728, 5.92], [-8.809, 2.182, 6.41], [-7.555, 0.0, 6.404], [-1.252, 2.171, 6.419], [-6.297, 2.179, 6.412], [-0.005, -0.005, 6.414], [-10.065, 0.009, 6.414], [-3.78, 2.177, 6.416], [-2.524, -0.003, 6.417], [-5.045, 0.002, 6.417], [-7.554, 0.006, 7.991], [-1.258, 2.169, 8.013], [-2.518, -0.009, 8.01], [-8.811, 2.184, 8.017], [-6.303, 2.177, 8.018], [-10.065, -0.004, 8.024], [-0.006, -0.009, 8.026], [-5.036, -0.005, 8.026], [-3.772, 2.178, 8.026], [-7.555, -1.458, 8.446], [-10.076, -1.447, 8.455], [-5.036, 2.909, 8.452], [-1.266, 0.708, 8.487], [-6.298, 0.72, 8.476], [-8.804, 0.726, 8.479], [-2.508, 2.892, 8.484], [-11.32, 0.72, 8.487], [-3.783, 0.726, 8.485], [-7.55, -0.214, 10.272], [-9.885, 1.714, 10.279], [-5.207, 1.708, 10.277], [-2.919, -0.258, 10.314], [-0.845, 1.921, 10.315], [-7.547, 1.862, 12.235], [-5.275, -0.364, 12.246], [-9.818, -0.362, 12.247], [-0.743, 4.042, 12.284], [-3.02, 1.862, 12.283], [-3.018, -0.326, 14.052], [-0.74, 1.854, 14.052], [-7.544, -0.331, 14.027], [-5.287, 1.837, 14.039], [-9.801, 1.837, 14.039], [-3.017, 1.85, 15.815], [-0.743, 4.03, 15.816], [-7.546, 1.845, 15.819], [-5.287, -0.336, 15.823], [-9.805, -0.337, 15.824], [-3.012, -0.332, 17.602], [-0.746, 1.846, 17.606], [-7.545, -0.335, 17.608], [-5.278, 1.846, 17.605], [-9.811, 1.843, 17.61], [-3.02, 1.85, 19.384], [-0.754, 4.024, 19.393], [-7.539, 1.848, 19.386], [-5.279, -0.334, 19.389], [-9.81, -0.338, 19.394], [-3.022, -0.324, 21.176], [-0.755, 1.837, 21.162], [-7.535, -0.325, 21.174], [-5.278, 1.84, 21.186], [-9.806, 1.838, 21.161]]}, "structure_relaxed_in_r2scan": {"lattice_angstrom": [[0.0, 4.361, 0.0], [-11.33, -2.18, 0.0], [-5.3, -1.456, 37.231]], "species": ["Ag", "Ag", "Ag", "Ag", "Ag", "Mg", "Mg", "Mg", "Mg", "Mg", "C", "C", "C", "C", "C", "C", "C", "C", "C", "C", "C", "C", "C", "C", "C", "C", "C", "C", "C", "C", "C", "C", "C", "C", "C", "C", "C", "C", "C", "C", "C", "C", "C", "C", "C", "C", "C", "C", "C", "C", "C", "C", "C", "C", "C", "C", "C", "C", "C", "C", "C", "C", "C", "C", "C", "C", "C", "C", "C", "C", "C", "C", "C", "C", "C", "C", "C", "C", "C", "C", "C", "C", "C", "C", "C", "C", "C", "C", "C", "C", "C", "C", "C", "C", "C", "C", "C", "C", "C", "C", "C", "C", "C", "C", "C", "C", "C", "C", "C", "C", "C", "C", "C", "C", "C", "C", "C", "C", "C", "C", "C", "C", "C", "C", "C", "C", "C", "C", "C", "C", "C", "C", "C", "C", "C", "C", "C", "C", "C", "C", "C", "C", "C", "C", "C", "C", "C", "C", "C", "C", "C", "C", "C", "C", "C", "C", "C", "C", "C", "C", "C", "C", "C", "C", "C", "C", "C", "C", "C", "C", "C", "C", "C", "C", "C", "C", "C", "C", "C", "C", "C", "C", "C", "C", "C", "C", "C", "C", "C", "C", "Mg", "Mg", "Mg", "Mg", "Mg", "Ag", "Ag", "Ag", "Ag", "Ag", "Mg", "Mg", "Mg", "Mg", "Mg", "Ag", "Ag", "Ag", "Ag", "Ag", "Mg", "Mg", "Mg", "Mg", "Mg", "Ag", "Ag", "Ag", "Ag", "Ag", "Mg", "Mg", "Mg", "Mg", "Mg"], "cartesian_positions_angstrom": [[-4.512, 1.077, -14.278], [-6.782, -1.112, -14.271], [-2.263, 3.335, -14.227], [-9.035, 1.159, -14.222], [-11.313, -1.143, -14.212], [-4.575, 3.214, -12.323], [-6.713, 1.023, -12.321], [-2.326, 1.235, -12.268], [-11.321, 0.948, -12.284], [-8.977, -0.937, -12.262], [-10.078, 0.005, -10.52], [-3.768, 2.175, -10.525], [-6.288, 2.192, -10.506], [-5.047, 0.009, -10.511], [-7.566, -0.0, -10.525], [-1.259, 2.183, -10.521], [-2.522, -0.018, -10.502], [-8.809, 2.166, -10.497], [-11.328, -2.169, -10.481], [-3.782, 0.72, -10.08], [-2.518, 2.908, -10.073], [-7.55, -1.453, -10.076], [-8.818, 0.73, -10.072], [-1.258, 0.72, -10.061], [-10.073, -1.455, -10.06], [-5.038, 2.907, -10.044], [-6.294, 0.727, -10.045], [-0.005, 2.908, -10.036], [-2.514, 2.908, -8.475], [-5.037, 2.904, -8.462], [-3.777, 0.722, -8.474], [-8.82, 0.725, -8.471], [-1.263, 0.729, -8.462], [-7.552, 2.905, -8.471], [-6.297, 0.729, -8.464], [-10.073, -1.45, -8.46], [-0.002, 2.906, -8.466], [-2.523, 1.458, -7.974], [-8.81, -0.727, -7.972], [-3.775, 3.63, -7.972], [-10.075, 1.454, -7.967], [-5.032, 1.448, -7.969], [-7.56, 1.45, -7.974], [-6.299, -0.727, -7.969], [-1.26, 3.634, -7.969], [-0.004, 1.453, -7.968], [-8.813, -0.729, -6.419], [-2.518, 1.452, -6.422], [-5.034, 1.449, -6.421], [-3.771, -0.729, -6.419], [-10.072, 1.456, -6.417], [-7.552, 1.451, -6.422], [-1.264, 3.633, -6.418], [-6.296, -0.729, -6.419], [0.001, 1.453, -6.42], [-5.034, -0.005, -5.913], [-8.81, 2.178, -5.912], [-7.555, -0.002, -5.91], [-10.07, 0.0, -5.91], [-0.004, 4.361, -5.912], [-6.292, 2.178, -5.911], [-1.259, 2.178, -5.911], [-2.519, 0.002, -5.906], [-3.777, 2.178, -5.912], [-8.811, 2.183, -4.368], [-6.293, 2.183, -4.368], [-5.032, 0.001, -4.369], [-0.002, 0.005, -4.368], [-10.072, 0.002, -4.365], [-2.518, 0.005, -4.364], [-7.551, 0.001, -4.365], [-1.261, 2.184, -4.369], [-3.772, 2.181, -4.368], [-5.032, 2.907, -3.855], [-2.517, 2.912, -3.854], [-3.777, 0.729, -3.852], [-0.003, 2.911, -3.854], [-1.26, 0.732, -3.853], [-8.811, 0.729, -3.855], [-10.07, -1.453, -3.854], [-6.291, 0.729, -3.855], [-7.552, -1.454, -3.854], [-5.036, 2.907, -2.313], [-2.518, 2.907, -2.313], [-3.777, 0.727, -2.313], [0.0, 2.907, -2.313], [-1.259, 0.727, -2.313], [-8.812, 0.727, -2.313], [-10.071, -1.454, -2.313], [-6.294, 0.727, -2.313], [-7.553, -1.454, -2.313], [-3.777, -0.727, -1.799], [-1.259, 3.634, -1.799], [-2.518, 1.454, -1.799], [-10.071, 1.454, -1.799], [0.0, 1.454, -1.799], [-7.553, 1.454, -1.799], [-8.812, -0.727, -1.799], [-5.036, 1.454, -1.799], [-6.294, -0.727, -1.799], [-3.777, -0.727, -0.257], [-1.259, 3.634, -0.257], [-2.518, 1.454, -0.257], [-10.071, 1.454, -0.257], [0.0, 1.454, -0.257], [-7.553, 1.454, -0.257], [-8.812, -0.727, -0.257], [-5.036, 1.454, -0.257], [-6.294, -0.727, -0.257], [-2.518, 0.0, 0.257], [0.0, 4.361, 0.257], [-1.259, 2.18, 0.257], [-8.812, 2.18, 0.257], [-10.071, 0.0, 0.257], [-6.294, 2.18, 0.257], [-7.553, 0.0, 0.257], [-3.777, 2.18, 0.257], [-5.036, 0.0, 0.257], [-2.518, 0.0, 1.799], [0.0, 4.361, 1.799], [-1.259, 2.18, 1.799], [-8.812, 2.18, 1.799], [-10.071, 0.0, 1.799], [-6.294, 2.18, 1.799], [-7.553, 0.0, 1.799], [-3.777, 2.18, 1.799], [-5.036, 0.0, 1.799], [-1.259, 0.727, 2.313], [-10.071, -1.454, 2.313], [0.0, 2.907, 2.313], [-7.553, -1.454, 2.313], [-8.812, 0.727, 2.313], [-5.036, 2.907, 2.313], [-6.294, 0.727, 2.313], [-2.518, 2.907, 2.313], [-3.777, 0.727, 2.313], [-1.263, 0.724, 3.853], [-10.073, -1.457, 3.855], [-0.004, 2.904, 3.858], [-7.552, -1.456, 3.852], [-8.815, 0.728, 3.856], [-5.03, 2.907, 3.854], [-6.292, 0.728, 3.855], [-2.517, 2.908, 3.853], [-3.774, 0.73, 3.86], [-6.291, -0.728, 4.361], [-2.514, 1.458, 4.366], [-10.075, 1.452, 4.366], [-0.003, 1.448, 4.364], [-5.035, 1.456, 4.363], [-1.261, 3.635, 4.367], [-8.813, -0.729, 4.36], [-3.774, 3.635, 4.365], [-7.554, 1.451, 4.36], [-6.292, -0.73, 5.911], [-2.517, 1.455, 5.915], [-11.325, -0.732, 5.915], [-10.07, 1.454, 5.917], [-5.034, 1.452, 5.915], [-1.259, 3.63, 5.915], [-8.816, -0.728, 5.911], [-7.552, 1.452, 5.907], [-3.776, -0.727, 5.917], [-8.809, 2.179, 6.406], [-7.553, -0.001, 6.403], [-1.254, 2.177, 6.408], [-6.296, 2.177, 6.408], [-0.003, -0.005, 6.415], [-10.07, 0.002, 6.415], [-3.775, 2.179, 6.415], [-2.517, 0.001, 6.409], [-5.037, -0.001, 6.413], [-7.556, -0.004, 7.976], [-1.262, 2.178, 7.988], [-2.509, -0.001, 7.99], [-8.811, 2.182, 8.005], [-6.3, 2.18, 8.005], [-10.07, -0.008, 8.018], [-0.005, 0.0, 8.019], [-5.038, -0.007, 8.014], [-3.77, 2.182, 8.019], [-7.555, -1.469, 8.421], [-10.076, -1.445, 8.443], [-5.032, 2.915, 8.436], [-1.263, 0.717, 8.454], [-6.299, 0.719, 8.461], [-8.81, 0.721, 8.461], [-2.509, 2.895, 8.447], [-11.321, 0.729, 8.466], [-3.785, 0.728, 8.463], [-7.548, -0.221, 10.225], [-9.885, 1.67, 10.209], [-5.206, 1.666, 10.204], [-2.944, -0.295, 10.262], [-0.81, 1.878, 10.266], [-7.546, 1.875, 12.156], [-5.266, -0.424, 12.167], [-9.823, -0.422, 12.172], [-0.745, 4.022, 12.219], [-3.016, 1.841, 12.22], [-3.02, -0.352, 14.024], [-0.742, 1.828, 14.025], [-7.546, -0.347, 13.991], [-5.291, 1.801, 14.003], [-9.801, 1.801, 14.007], [-3.019, 1.823, 15.808], [-0.743, 4.004, 15.814], [-7.546, 1.82, 15.807], [-5.29, -0.36, 15.807], [-9.803, -0.363, 15.809], [-3.019, -0.356, 17.588], [-0.749, 1.822, 17.59], [-7.545, -0.358, 17.592], [-5.282, 1.823, 17.588], [-9.809, 1.821, 17.593], [-3.024, 1.827, 19.372], [-0.756, 4.0, 19.367], [-7.537, 1.824, 19.373], [-5.28, -0.356, 19.373], [-9.81, -0.359, 19.372], [-3.026, -0.338, 21.174], [-0.758, 1.813, 21.155], [-7.537, -0.34, 21.174], [-5.28, 1.809, 21.188], [-9.809, 1.815, 21.153]]}}, {"contact_face": "(110)", "contact_strains_percent": [1.6, -6.6], "area_angstrom2": 43.9, "formula": "C144Ag16Mg20", "electron_barrier_eV": 4.34, "hole_barrier_eV": 0.95, "interface_energy_J_per_m2": 3.37, "k_mesh": [6, 4, 1], "largest_force_eV_per_angstrom": 0.32, "relaxation_settled": true, "thickest_mixed_layer_angstrom": 0.0, "contact_atoms": 36, "contact_atoms_over_3.6_angstrom_from_the_semiconductors": 24, "structure_from_the_learned_potential": {"lattice_angstrom": [[0.0, 4.361, 0.0], [-10.071, 0.0, 0.0], [-0.196, 0.208, 32.659]], "species": ["Mg", "Mg", "Mg", "Ag", "Ag", "Ag", "Ag", "Ag", "Mg", "Mg", "Mg", "Mg", "C", "C", "C", "C", "C", "C", "C", "C", "C", "C", "C", "C", "C", "C", "C", "C", "C", "C", "C", "C", "C", "C", "C", "C", "C", "C", "C", "C", "C", "C", "C", "C", "C", "C", "C", "C", "C", "C", "C", "C", "C", "C", "C", "C", "C", "C", "C", "C", "C", "C", "C", "C", "C", "C", "C", "C", "C", "C", "C", "C", "C", "C", "C", "C", "C", "C", "C", "C", "C", "C", "C", "C", "C", "C", "C", "C", "C", "C", "C", "C", "C", "C", "C", "C", "C", "C", "C", "C", "C", "C", "C", "C", "C", "C", "C", "C", "C", "C", "C", "C", "C", "C", "C", "C", "C", "C", "C", "C", "C", "C", "C", "C", "C", "C", "C", "C", "C", "C", "C", "C", "C", "C", "C", "C", "C", "C", "C", "C", "C", "C", "C", "C", "C", "C", "C", "C", "C", "C", "C", "C", "C", "C", "C", "C", "Mg", "Mg", "Mg", "Mg", "Ag", "Ag", "Ag", "Ag", "Ag", "Mg", "Mg", "Mg", "Mg", "Ag", "Mg", "Ag", "Mg", "Ag", "Mg", "Ag", "Mg", "Ag", "Mg", "Ag"], "cartesian_positions_angstrom": [[-2.325, 1.72, -12.928], [-9.034, 1.721, -12.902], [-5.718, 1.721, -12.886], [-4.017, 3.896, -12.74], [-0.64, 3.901, -12.718], [-7.383, 3.902, -12.504], [-3.972, 1.749, -10.659], [-0.703, 1.732, -10.64], [-2.34, 3.989, -10.349], [-5.559, 3.929, -10.334], [-9.166, 3.842, -10.29], [-7.417, 1.621, -10.248], [-6.308, 0.727, -8.491], [-7.572, 2.918, -8.49], [-1.267, 0.734, -8.484], [-3.795, 0.734, -8.482], [-8.819, 0.738, -8.482], [-10.098, 2.894, -8.473], [-5.043, 2.897, -8.46], [-2.54, 2.898, -8.452], [-3.789, 3.63, -8.014], [-1.277, 3.63, -8.022], [-2.531, 1.455, -8.018], [-6.315, 3.635, -8.008], [-5.055, 1.452, -8.009], [-10.079, 1.45, -8.007], [-8.823, 3.636, -8.004], [-7.563, 1.454, -7.991], [-8.83, 3.641, -6.419], [-6.304, 3.646, -6.417], [-3.789, 3.638, -6.411], [-5.05, 1.452, -6.418], [-1.271, 3.636, -6.416], [-2.526, 1.452, -6.418], [-10.076, 1.458, -6.421], [-7.562, 1.455, -6.418], [-2.528, 0.0, -5.915], [-3.789, 2.181, -5.916], [-6.306, 2.191, -5.915], [-1.27, 2.179, -5.914], [-0.017, 4.369, -5.912], [-8.82, 2.186, -5.911], [-7.568, 0.002, -5.912], [-5.044, 4.363, -5.91], [-2.52, -0.003, -4.367], [-1.259, 2.181, -4.369], [-6.3, 2.184, -4.366], [-3.784, 2.184, -4.367], [-8.815, 2.178, -4.365], [-10.076, 0.002, -4.365], [-5.036, 0.001, -4.366], [-7.556, -0.0, -4.366], [-3.776, 0.729, -3.855], [-5.042, 2.91, -3.851], [-1.265, 0.729, -3.855], [-2.52, 2.904, -3.857], [-8.816, 0.724, -3.852], [-0.003, 2.908, -3.854], [-6.297, 0.728, -3.855], [-7.561, 2.908, -3.852], [-3.777, 0.727, -2.313], [-5.036, 2.907, -2.313], [-1.259, 0.727, -2.313], [-2.518, 2.907, -2.313], [-8.812, 0.727, -2.313], [0.0, 2.907, -2.313], [-6.294, 0.727, -2.313], [-7.553, 2.907, -2.313], [-2.518, 1.454, -1.799], [-3.777, 3.634, -1.799], [0.0, 1.454, -1.799], [-1.259, 3.634, -1.799], [-7.553, 1.454, -1.799], [-8.812, 3.634, -1.799], [-5.036, 1.454, -1.799], [-6.294, 3.634, -1.799], [-2.518, 1.454, -0.257], [-3.777, 3.634, -0.257], [0.0, 1.454, -0.257], [-1.259, 3.634, -0.257], [-7.553, 1.454, -0.257], [-8.812, 3.634, -0.257], [-5.036, 1.454, -0.257], [-6.294, 3.634, -0.257], [-1.259, 2.18, 0.257], [-2.518, 4.361, 0.257], [-8.812, 2.18, 0.257], [0.0, 4.361, 0.257], [-6.294, 2.18, 0.257], [-7.553, 4.361, 0.257], [-3.777, 2.18, 0.257], [-5.036, 4.361, 0.257], [-1.259, 2.18, 1.799], [-2.518, 4.361, 1.799], [-8.812, 2.18, 1.799], [0.0, 4.361, 1.799], [-6.294, 2.18, 1.799], [-7.553, 4.361, 1.799], [-3.777, 2.18, 1.799], [-5.036, 4.361, 1.799], [0.0, 2.907, 2.313], [-1.259, 0.727, 2.313], [-7.553, 2.907, 2.313], [-8.812, 0.727, 2.313], [-5.036, 2.907, 2.313], [-6.294, 0.727, 2.313], [-2.518, 2.907, 2.313], [-3.777, 0.727, 2.313], [0.005, 2.91, 3.857], [-1.255, 0.727, 3.856], [-7.548, 2.91, 3.852], [-8.812, 0.727, 3.852], [-5.032, 2.909, 3.854], [-6.29, 0.729, 3.853], [-2.51, 2.913, 3.853], [-3.776, 0.734, 3.849], [-7.552, 1.455, 4.362], [-2.516, 1.458, 4.363], [-3.772, 3.64, 4.366], [-5.033, 1.457, 4.365], [-10.067, 1.456, 4.366], [-6.289, 3.637, 4.365], [-1.253, 3.636, 4.371], [-8.807, 3.635, 4.366], [-7.552, 1.46, 5.91], [-5.032, 1.454, 5.908], [-3.776, 3.64, 5.918], [-2.515, 1.459, 5.911], [-6.293, 3.638, 5.91], [0.0, 1.46, 5.912], [-1.258, 3.639, 5.916], [-8.812, 3.638, 5.91], [-3.777, 2.181, 6.41], [-6.29, 2.183, 6.411], [-2.517, 0.01, 6.412], [-7.554, 4.366, 6.413], [-8.812, 2.184, 6.413], [-5.036, 0.006, 6.417], [-1.258, 2.182, 6.412], [-10.072, 4.368, 6.417], [-7.55, 0.005, 7.984], [-6.301, 2.18, 7.997], [-8.808, 2.18, 7.998], [-5.041, 0.002, 8.002], [-3.777, 2.188, 8.01], [-10.065, 4.357, 8.004], [-2.516, -0.005, 8.009], [-1.258, 2.185, 8.01], [-2.516, 2.913, 8.438], [-5.028, 2.919, 8.462], [-10.079, 2.914, 8.465], [-3.78, 0.721, 8.474], [-1.252, 0.721, 8.475], [-7.555, 2.898, 8.48], [-8.81, 0.722, 8.482], [-6.296, 0.724, 8.488], [-7.561, 4.2, 10.238], [-5.776, 1.941, 10.313], [-9.352, 1.931, 10.317], [-2.528, 1.829, 10.344], [-4.165, 4.08, 10.646], [-0.892, 4.078, 10.648], [-7.562, 1.925, 12.505], [-4.218, 1.928, 12.723], [-0.838, 1.929, 12.725], [-5.905, 4.106, 12.89], [-9.218, 4.105, 12.889], [-2.527, 4.106, 12.922], [-2.529, 1.928, 15.13], [-0.828, 4.11, 15.21], [-5.902, 1.926, 15.099], [-4.229, 4.11, 15.212], [-9.221, 1.926, 15.096], [-7.563, 4.104, 15.231], [-2.524, 4.104, 17.524], [-0.826, 1.924, 17.434], [-5.905, 4.105, 17.561], [-4.23, 1.921, 17.448], [-9.224, 4.107, 17.559], [-7.564, 1.927, 17.422]]}, "structure_relaxed_in_r2scan": {"lattice_angstrom": [[0.0, 4.361, 0.0], [-10.071, 0.0, 0.0], [-0.2, 0.113, 32.851]], "species": ["Mg", "Mg", "Mg", "Ag", "Ag", "Ag", "Ag", "Ag", "Mg", "Mg", "Mg", "Mg", "C", "C", "C", "C", "C", "C", "C", "C", "C", "C", "C", "C", "C", "C", "C", "C", "C", "C", "C", "C", "C", "C", "C", "C", "C", "C", "C", "C", "C", "C", "C", "C", "C", "C", "C", "C", "C", "C", "C", "C", "C", "C", "C", "C", "C", "C", "C", "C", "C", "C", "C", "C", "C", "C", "C", "C", "C", "C", "C", "C", "C", "C", "C", "C", "C", "C", "C", "C", "C", "C", "C", "C", "C", "C", "C", "C", "C", "C", "C", "C", "C", "C", "C", "C", "C", "C", "C", "C", "C", "C", "C", "C", "C", "C", "C", "C", "C", "C", "C", "C", "C", "C", "C", "C", "C", "C", "C", "C", "C", "C", "C", "C", "C", "C", "C", "C", "C", "C", "C", "C", "C", "C", "C", "C", "C", "C", "C", "C", "C", "C", "C", "C", "C", "C", "C", "C", "C", "C", "C", "C", "C", "C", "C", "C", "Mg", "Mg", "Mg", "Mg", "Ag", "Ag", "Ag", "Ag", "Ag", "Mg", "Mg", "Mg", "Mg", "Ag", "Mg", "Ag", "Mg", "Ag", "Mg", "Ag", "Mg", "Ag", "Mg", "Ag"], "cartesian_positions_angstrom": [[-2.322, 1.781, -12.96], [-9.04, 1.781, -12.969], [-5.693, 1.785, -12.952], [-4.0, 3.958, -12.776], [-0.651, 3.961, -12.762], [-7.365, 3.974, -12.62], [-3.961, 1.848, -10.659], [-0.683, 1.793, -10.661], [-2.331, 4.081, -10.292], [-5.542, 4.017, -10.309], [-9.16, 3.892, -10.306], [-7.407, 1.656, -10.251], [-6.291, 0.735, -8.484], [-7.554, 2.922, -8.47], [-1.25, 0.738, -8.477], [-3.776, 0.737, -8.482], [-8.801, 0.744, -8.479], [-10.079, 2.904, -8.468], [-5.022, 2.901, -8.466], [-2.521, 2.903, -8.458], [-3.773, 3.637, -8.016], [-1.255, 3.635, -8.016], [-2.514, 1.458, -8.022], [-6.297, 3.636, -8.009], [-5.035, 1.457, -8.008], [-10.063, 1.456, -8.0], [-8.806, 3.642, -7.999], [-7.549, 1.458, -7.983], [-8.813, 3.642, -6.422], [-6.292, 3.645, -6.428], [-3.771, 3.64, -6.424], [-5.036, 1.455, -6.429], [-1.256, 3.632, -6.425], [-2.514, 1.454, -6.429], [-10.06, 1.454, -6.423], [-7.55, 1.462, -6.423], [-2.51, 0.004, -5.92], [-3.775, 2.181, -5.921], [-6.292, 2.19, -5.92], [-1.252, 2.178, -5.921], [-0.002, 4.362, -5.916], [-8.807, 2.189, -5.913], [-7.552, 0.008, -5.92], [-5.029, 4.364, -5.915], [-2.52, -0.002, -4.367], [-1.253, 2.179, -4.369], [-6.292, 2.188, -4.37], [-3.772, 2.184, -4.368], [-8.811, 2.182, -4.365], [-10.069, 0.006, -4.365], [-5.032, 0.002, -4.365], [-7.545, 0.005, -4.37], [-3.774, 0.731, -3.857], [-5.032, 2.91, -3.857], [-1.262, 0.726, -3.856], [-2.512, 2.904, -3.857], [-8.806, 0.727, -3.856], [0.002, 2.912, -3.856], [-6.288, 0.735, -3.857], [-7.552, 2.913, -3.857], [-3.777, 0.727, -2.313], [-5.036, 2.907, -2.313], [-1.259, 0.727, -2.313], [-2.518, 2.907, -2.313], [-8.812, 0.727, -2.313], [0.0, 2.907, -2.313], [-6.294, 0.727, -2.313], [-7.553, 2.907, -2.313], [-2.518, 1.454, -1.799], [-3.777, 3.634, -1.799], [0.0, 1.454, -1.799], [-1.259, 3.634, -1.799], [-7.553, 1.454, -1.799], [-8.812, 3.634, -1.799], [-5.036, 1.454, -1.799], [-6.294, 3.634, -1.799], [-2.518, 1.454, -0.257], [-3.777, 3.634, -0.257], [0.0, 1.454, -0.257], [-1.259, 3.634, -0.257], [-7.553, 1.454, -0.257], [-8.812, 3.634, -0.257], [-5.036, 1.454, -0.257], [-6.294, 3.634, -0.257], [-1.259, 2.18, 0.257], [-2.518, 4.361, 0.257], [-8.812, 2.18, 0.257], [0.0, 4.361, 0.257], [-6.294, 2.18, 0.257], [-7.553, 4.361, 0.257], [-3.777, 2.18, 0.257], [-5.036, 4.361, 0.257], [-1.259, 2.18, 1.799], [-2.518, 4.361, 1.799], [-8.812, 2.18, 1.799], [0.0, 4.361, 1.799], [-6.294, 2.18, 1.799], [-7.553, 4.361, 1.799], [-3.777, 2.18, 1.799], [-5.036, 4.361, 1.799], [0.0, 2.907, 2.313], [-1.259, 0.727, 2.313], [-7.553, 2.907, 2.313], [-8.812, 0.727, 2.313], [-5.036, 2.907, 2.313], [-6.294, 0.727, 2.313], [-2.518, 2.907, 2.313], [-3.777, 0.727, 2.313], [-0.001, 2.907, 3.855], [-1.261, 0.727, 3.857], [-7.552, 2.905, 3.857], [-8.81, 0.724, 3.856], [-5.034, 2.905, 3.858], [-6.295, 0.726, 3.856], [-2.518, 2.908, 3.86], [-3.775, 0.724, 3.859], [-7.554, 1.452, 4.37], [-2.518, 1.454, 4.368], [-3.776, 3.632, 4.368], [-5.035, 1.451, 4.367], [-10.07, 1.452, 4.366], [-6.293, 3.632, 4.369], [-1.259, 3.635, 4.369], [-8.813, 3.631, 4.369], [-7.554, 1.452, 5.92], [-5.037, 1.45, 5.917], [-3.777, 3.628, 5.921], [-2.512, 1.456, 5.92], [-6.293, 3.631, 5.917], [-0.002, 1.446, 5.918], [-1.262, 3.636, 5.922], [-8.812, 3.633, 5.917], [-3.777, 2.171, 6.421], [-6.292, 2.177, 6.422], [-2.52, 0.004, 6.427], [-7.551, 4.356, 6.421], [-8.816, 2.179, 6.422], [-5.036, -0.001, 6.425], [-1.253, 2.181, 6.421], [-10.07, 4.357, 6.424], [-7.553, -0.006, 7.98], [-6.301, 2.173, 8.0], [-8.807, 2.172, 8.002], [-5.04, -0.006, 8.002], [-3.778, 2.178, 8.013], [-10.067, 4.354, 8.001], [-2.518, -0.006, 8.023], [-1.259, 2.177, 8.013], [-2.518, 2.909, 8.453], [-5.027, 2.909, 8.465], [-10.082, 2.91, 8.464], [-3.783, 0.716, 8.476], [-1.252, 0.715, 8.478], [-7.554, 2.891, 8.467], [-8.81, 0.711, 8.481], [-6.298, 0.713, 8.479], [-7.56, 4.174, 10.241], [-5.773, 1.88, 10.312], [-9.354, 1.874, 10.314], [-2.527, 1.724, 10.278], [-4.174, 4.003, 10.652], [-0.882, 4.001, 10.653], [-7.56, 1.864, 12.627], [-4.203, 1.878, 12.754], [-0.855, 1.878, 12.758], [-5.89, 4.057, 12.949], [-9.234, 4.057, 12.944], [-2.531, 4.057, 12.94], [-2.531, 1.889, 15.188], [-0.84, 4.071, 15.309], [-5.896, 1.887, 15.165], [-4.218, 4.071, 15.319], [-9.228, 1.887, 15.16], [-7.562, 4.065, 15.328], [-2.524, 4.076, 17.64], [-0.839, 1.897, 17.504], [-5.899, 4.077, 17.67], [-4.216, 1.894, 17.522], [-9.232, 4.077, 17.665], [-7.565, 1.9, 17.497]]}}], "notes_on_the_results": {"notes": ["the search could add or remove atoms at the chemical potentials given, as if from a reservoir, and the interface energy includes what that gained; had the two crystals been their only source, with pure elements left over, the same cells would give 3.38 J/m², or less if those elements reacted in turn"]}, "run_times": ["structure search with the learned potential PET-MAD, 4 runs (147 to 227 atoms): 872 to 1,842 s each on 16 vCPUs (AMD EPYC).", "r²SCAN relaxation in our DFT code, 2 runs (180 to 225 atoms): 275 to 393 s each on 16 vCPUs (AMD EPYC).", "r²SCAN single point in our DFT code (225 atoms): 279 s on 16 vCPUs (AMD EPYC).", "r²SCAN single point in our DFT code (180 atoms): 134 s on 16 vCPUs (AMD EPYC)."]}